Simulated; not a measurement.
{"formula": "C15H9Cl2NO3", "space_group": "P-1", "property": "orbital make-up of the electronic states", "method": {"name": "r²SCAN+rVV10, with Löwdin's projections of the states", "program": "our DFT code", "known_error": "In our tests on 61 crystals, our DFT code and VASP agreed within 0.05 eV on a centre and 1 point on a share nine times in ten, but another choice of orbitals often changes a share by 10 to 60% of itself, and typically moves a centre by 0.1 eV, or by 0.3 for an early metal's d and 0.7 for a metal's p."}, "notes": ["Our DFT code projects the states on free atoms' orbitals, made orthogonal by Löwdin's method, and our own script averages over energy, so counts and shares are approximate.", "A shell's centre is the mean energy of the middle 80% of its filled states, over all its element's atoms, and its marks are the means around their 10% and 90% points. Its count includes its share of the bonds, so a formally empty shell has one too.", "What a shell has below the lowest energy that is counted, as in the 2s bands of N, O and F, is left out, so its count can be short.", "Energies are from the valence-band top, and states are counted down to −12 eV. A shell may have gaps between its marks, so its centre is a mean and needn't be a level. Weight in a distant band can pull a mark far out, and the centre too.", "The shares of the highest filled and the lowest empty state are means over any states that are degenerate with them. Those within 0.3 eV can differ, since a flatter band nearby can outweigh that state.", "The rest of the states lies in shells that aren't named, such as most elements' outer s, or in no orbital, as between the atoms.", "The remaining notes are on the crystal's structure and ground state.", "In a crystal of molecules, the gap in r²SCAN+rVV10 was typically 35 to 45% narrower than by G₀W₀ in our tests."], "structure": {"cell": {"a": 7.09, "b": 8.595, "c": 11.556, "alpha": 89.66, "beta": 79.87, "gamma": 66.51}, "sites": [["C", "2i", 0.1353, 0.0084, 0.1548], ["C", "2i", 0.1442, 0.0237, 0.2734], ["C", "2i", 0.168, 0.852, 0.1054], ["C", "2i", 0.1829, 0.8861, 0.3428], ["C", "2i", 0.21, 0.7074, 0.1709], ["C", "2i", 0.2158, 0.7301, 0.2908], ["C", "2i", 0.2517, 0.5424, 0.1185], ["C", "2i", 0.2505, 0.5014, 0.0062], ["C", "2i", 0.2727, 0.3164, 0.647], ["C", "2i", 0.272, 0.3767, 0.7585], ["C", "2i", 0.302, 0.1489, 0.626], ["C", "2i", 0.3045, 0.2683, 0.8505], ["C", "2i", 0.3095, 0.3215, 0.9723], ["C", "2i", 0.3303, 0.0436, 0.7191], ["C", "2i", 0.3348, 0.0992, 0.8302], ["H", "2i", 0.1103, 0.1168, 0.1025], ["H", "2i", 0.1682, 0.8392, 0.0121], ["H", "2i", 0.1925, 0.8974, 0.4346], ["H", "2i", 0.2124, 0.5949, 0.9413], ["H", "2i", 0.2508, 0.5078, 0.7714], ["H", "2i", 0.2503, 0.4009, 0.5761], ["H", "2i", 0.2935, 0.4374, 0.1751], ["H", "2i", 0.3006, 0.101, 0.5401], ["H", "2i", 0.366, 0.0131, 0.8999], ["O", "2i", 0.3415, 0.7861, 0.7852], ["O", "2i", 0.3623, 0.2122, 0.043], ["O", "2i", 0.3746, 0.8146, 0.5973], ["N", "2i", 0.3514, 0.8689, 0.6992], ["Cl", "2i", 0.1101, 0.218, 0.3355], ["Cl", "2i", 0.2729, 0.5606, 0.3791]], "relaxed_in": "r²SCAN+rVV10", "starting_structure": "a measured one from the Crystallography Open Database"}, "values": {"filled_shells": {"C 2p": {"electrons_per_atom": 2.7, "centre_eV": -4.88, "lower_mark_eV": -9.4, "upper_mark_eV": -1.0}, "H 1s": {"electrons_per_atom": 0.7, "centre_eV": -5.82, "lower_mark_eV": -9.6, "upper_mark_eV": -3.3}, "O 2p": {"electrons_per_atom": 4.4, "centre_eV": -3.4, "lower_mark_eV": -8.1, "upper_mark_eV": -0.6}, "N 2p": {"electrons_per_atom": 1.8, "centre_eV": -8.0, "lower_mark_eV": -8.6, "upper_mark_eV": -6.5}, "Cl 3p": {"electrons_per_atom": 5.0, "centre_eV": -3.18, "lower_mark_eV": -6.5, "upper_mark_eV": -1.4}}, "shares_within_0.3_eV_of_the_valence_band_top_percent": {"C 2p": 66, "O 2p": 20, "Cl 3p": 12, "the rest": 1}, "shares_within_0.3_eV_of_the_conduction_band_bottom_percent": {"C 2p": 51, "O 2p": 30, "N 2p": 15, "Cl 3p": 1, "the rest": 3}, "shares_of_the_highest_filled_state_percent": {"C 2p": 74, "Cl 3p": 13, "O 2p": 13, "the rest": 1}, "shares_of_the_lowest_empty_state_percent": {"C 2p": 63, "O 2p": 23, "N 2p": 9, "Cl 3p": 2, "the rest": 3}}, "ground_state": {"method": "r²SCAN+rVV10", "program": "our DFT code", "energy_above_hull_meV_per_atom": 398, "magnetic_order": "none"}, "run_times": {"this_property": ["Our DFT code, r²SCAN+rVV10 single point with density of states (60 atoms, 48 k-points, 315-point k-mesh for the density of states): 4.8 min on 16 vCPUs (Intel Xeon)."]}}